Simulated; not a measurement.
{"molecule": "Hf(vinyl)4", "what": "How tetravinylhafnium ionises, takes up an electron and breaks into ions, in the gas", "formula": "C8H12Hf", "ligands": {"vinyl": "vinyl"}, "about": "Each species is calculated as one molecule in vacuum, in its lowest form found. Molecules are chosen to fill series, and some have never been made.", "series": ["The ions of M(vinyl)4, in the gas", "The ions of HfX4, in the gas", "The ions of HfH₄₋ₙ(vinyl)ₙ, in the gas", "The ions of Hf(vinyl)₄₋ₙClₙ, in the gas", "The ions of Hf(vinyl)₄₋ₙ(NMe2)ₙ, in the gas", "The ions of Hf(vinyl)₄₋ₙ(OMe)ₙ, in the gas", "Ions by the loss of vinyl from M(vinyl)4, in the gas", "Ions by the loss of X from HfX4, in the gas"], "method": {"program": "PySCF 2.15.1, with density fitting. Our own code converges most of its orbitals, by direct minimisation, moves the atoms, and does some of its sums in a faster order.", "structures": "Relaxed in ωB97X-D3(BJ) and def2-TZVP (def2-SVP on C and H past 12 atoms), with core potentials beyond Kr, and with diffuse s and p functions for an anion. Differences of its forces gave the harmonic vibrations. Hirshfeld's charges and spins rest on spherical, spin-restricted Hartree–Fock atoms in their ground configurations, with fractional fillings.", "search": "A neutral's shapes, conformers and spins were searched with the learned potential OrbMol-v2, and then with DFT. Each ion was relaxed in its likely spins, first in def2-SVP, from the neutral's structure, from forms that the potential proposed and, with up to 8 atoms, from stretched and bent ones. It's the lowest form that any start reached, even if its bonds changed. Other isomers weren't searched for, and may lie lower. For Hf(vinyl)3⁻, a low form with other bonds that the search had passed over was then tried in ωB97M-V. Whatever its spin, such a further form is given only if, with the shared terms, it's over 0.05 eV below the first in ωB97M-V, and below it in another functional too.", "energies": "Differences of single points on those structures, with all electrons and scalar relativity (X2C), in x2c-TZVPPall with diffuse s, p and d functions (on H, x2c-TZVPall with a diffuse s). Each electronic state is the lowest found in ωB97X-D3(BJ), and the other methods start from it. Open shells are unrestricted, and so is a singlet where that was found to lower it. The main method is ωB97M-V, whose VV10 term is added after convergence, and B2GP-PLYP is a double hybrid. Each species has the spin that is lowest in ωB97M-V, unless all three other functionals put another lower. PBE0, and r²SCAN more so, tend to spread a hole or an extra electron too widely, which makes such ions too stable. An anion counts only if it holds its electron, in ωB97M-V and at its own structure, since the energy of one that doesn't depends on the basis.", "CCSD(T)": "On BHandHLYP's determinant of the same state, in x2c-QZVPPall with diffuse s to f functions (on H, x2c-TZVPPall with diffuse s and p). The empty orbitals are cut to the natural ones with fillings over about 10⁻⁴, and MP2 adds the rest. The valence is correlated, with the outer core of groups 1 to 12 and the filled d shell of groups 13 and 14. It isn't extrapolated to a complete basis.", "shared_terms": "Every method's value includes the same spin–orbit shift, from two-component X2C with Boettger's screening, in a split-valence basis, with 30% exact and 70% non-collinear Slater exchange, whose spin part is scaled where a transition metal's spin would otherwise change. In tests that scaling itself lowered a state by up to 0.14 eV (2% of an ionisation energy), and which states had it isn't recorded. The shift can also miss much of a degenerate level's lowering, which matters most in small radicals of heavy metals. Adiabatic values and thresholds are for 0 K, with the same unscaled zero-point energies. Vertical ones have none. An affinity is positive where the anion lies below the neutral.", "neutrals_whose_search_was_refined_in_PBE0-D3(BJ)_in_dft": ["Hf(vinyl)4", "Hf(vinyl)3", "C2H3"]}, "checks_against_measurements": ["On 24 measured vertical ionisation energies of transition metals' compounds (d⁰ and d¹⁰ halides and oxides, metallocenes and two carbonyls), ωB97M-V is off by a mean of 0.22 eV (2.3%), which passes the limit of 5% that was set beforehand, as do its trends. It had no case like this one, so this counts as unchecked.", "On 23 measured adiabatic ionisation energies of transition metals' compounds (small oxides, carbonyls, Cp compounds and three monofluorides), ωB97M-V is off by a mean of 0.22 eV (2.9%), which passes the limit of 5% that was set beforehand, as do its trends. It had no case like this one, so this counts as unchecked.", "On 36 measured adiabatic electron affinities of transition metals' compounds (mostly oxides and carbonyls, with only two halides), ωB97M-V is off by a mean of 0.20 eV (9.8%), which passes the limit of 12% that was set beforehand, as do its trends. It had no case like this one, so this counts as unchecked.", "On 14 measured vertical detachment energies (two thirds of them of metal halides' closed-shell anions), ωB97M-V is off by a mean of 0.13 eV (2.7%), but that is too few to judge. It gave no value for 1 more. Its mean signed error is -2.0%, and its largest is 0.22 eV. Its differences between related molecules are 17% off, and 5 of the 5 that are clearly not zero have the right sign. The other methods' mean errors are PBE0-D3(BJ) 11.1% on 14, r²SCAN-D4 15.0% on 14, B2GP-PLYP-D3(BJ) 5.4% on 14, CCSD(T) 1.2% on 14.", "On 16 measured thresholds of dissociative ionisation (of halomethanes, three hydrides and three carbonyls), ωB97M-V is off by a mean of 0.25 eV (2.1%), which passes the limit of 3% that was set beforehand, as do its trends. It had no case like this one, so this counts as unchecked.", "Vertical affinities and the other thresholds have no check of their own."], "check_of_the_search": "120 of these molecules, of up to 25 atoms, were drawn at random and calculated again from other starts, with twice the search. Of 63 main-group ones, 59 kept their ionisation energies and adiabatic affinity within 0.05 eV (about 0.5% of an ionisation energy), and in 1 a value changed by over 0.2 eV or only one search found the ion. Of 57 with a transition metal, 54 kept their ionisation energies and adiabatic affinity within 0.05 eV (about 0.5% of an ionisation energy), and in none a value changed by over 0.2 eV or only one search found the ion.", "check_in_a_second_code": "Psi4 1.11 repeated ωB97M-V's single points for 56 small molecules drawn at random, from its own first guess and with no search for the electronic state. Of 99 adiabatic ionisation energies and affinities, 88 agree within 0.02 eV (about 0.2% of an ionisation energy, or 1% of an affinity), and 9 differ by over 0.1 eV. In 8 of those Psi4's total energies are the higher, as they would be if it stopped in a higher state. The median difference is 0.3 meV. ", "ionisation": {"vertical_ionisation_energy": {"eV": {"ωB97M-V": 9.41, "PBE0-D3(BJ)": 8.93, "r²SCAN-D4": 8.65, "B2GP-PLYP-D3(BJ)": 9.26, "CCSD(T)": 9.32}, "agreement": "They agree on its sign, and span 0.76 eV (8% of ωB97M-V's).", "of_which_eV": {"spin–orbit": -0.02}}, "adiabatic_ionisation_energy": {"the_ion_is": "rearranged", "eV": {"ωB97M-V": 5.6, "PBE0-D3(BJ)": 5.32, "r²SCAN-D4": 5.37, "B2GP-PLYP-D3(BJ)": 5.62, "CCSD(T)": 5.73}, "agreement": "They agree on its sign, and span 0.41 eV (7% of ωB97M-V's).", "of_which_eV": {"zero-point": 0.14, "spin–orbit": 0.03}}, "the_ion's_relaxation_from_the_neutral's_structure_in_ωB97M-V_eV": -4.0, "the_orbital_that_is_emptied_in_ωB97M-V": {"percent_on": {"C 2p": 65, "Hf 5d": 16, "H 1s": 10, "C 2s": 5}, "rms_radius_Å": 2.4, "without_that_electron_it_is_a": "doublet"}, "notes": ["Hf(vinyl)4⁺ has 1 new Hf–C contact at a bonding distance (2.36 Å), 2 new Hf–H contacts at a bonding distance (2.18, 2.19 Å) and 1 new C–C contact at a bonding distance (1.43 Å).", "A spectrum is unlikely to show the adiabatic value, since that form is so unlike the neutral, and a barrier may lie between them."]}, "attachment": {"adiabatic_electron_affinity": {"eV": {"ωB97M-V": 0.27, "PBE0-D3(BJ)": 0.55, "r²SCAN-D4": 0.59, "B2GP-PLYP-D3(BJ)": 0.32, "CCSD(T)": 0.36}, "agreement": "They agree on its sign, and span 0.32 eV (119% of ωB97M-V's).", "of_which_eV": {"zero-point": 0.11, "spin–orbit": -0.02}}, "anion's_vertical_detachment_energy": {"eV": {"ωB97M-V": 0.59, "PBE0-D3(BJ)": 0.79, "r²SCAN-D4": 0.9, "B2GP-PLYP-D3(BJ)": 0.57, "CCSD(T)": 0.57}, "agreement": "They agree on its sign, and span 0.33 eV (56% of ωB97M-V's).", "of_which_eV": {"spin–orbit": 0.0}}, "the_extra_electron's_orbital_in_the_relaxed_anion_in_ωB97M-V": {"percent_on": {"Hf 5d": 54, "C 2p": 40, "beyond the free atoms' filled and partly filled shells": 5}, "rms_radius_Å": 2.5, "without_that_electron_it_is_a": "singlet"}, "notes": ["At the neutral's structure, Hf(vinyl)4⁻ isn't bound in these calculations, so no vertical affinity is given."]}, "breaking": {"a_threshold_is": "The least energy that an electron has to bring, for two parts at rest in their lowest forms. An ion can appear later than that, since no barrier or rate of breaking is calculated, and attachment happens only at the molecule's resonances, which aren't calculated either. A negative threshold means that the step gives out energy. To break a bond into neutrals or an ion pair, an electron usually has to excite the molecule first, which can take several eV more than the energy given. Only the breaks that are listed were calculated, and another, such as one within a ligand or the loss of H2 or HX, may need less.", "breaks": [{"parts": [{"species": "Hf(vinyl)3", "name": "trivinylhafnium", "spins": {"Hf(vinyl)3": "doublet", "Hf(vinyl)3⁺": "singlet", "Hf(vinyl)3⁻": "singlet"}, "in_ωB97M-V_eV": {"adiabatic ionisation energy": 5.6, "adiabatic electron affinity": 0.26}, "notes": ["Hf(vinyl)3 has 3 further Hf–C contacts at a bonding distance (2.53, 2.55, 2.59 Å) and 3 further Hf–H contacts at a bonding distance (2.25, 2.28, 2.34 Å)."]}, {"species": "C2H3", "name": "vinyl radical", "spins": {"C2H3": "doublet", "C2H3⁺": "singlet", "C2H3⁻": "singlet"}, "in_ωB97M-V_eV": {"adiabatic ionisation energy": 8.45, "adiabatic electron affinity": 0.7}}], "thresholds": [{"bond dissociation energy at 0 K": "Hf(vinyl)4 → Hf(vinyl)3 + C2H3", "eV": {"ωB97M-V": 3.74, "PBE0-D3(BJ)": 3.57, "r²SCAN-D4": 3.46, "B2GP-PLYP-D3(BJ)": 3.8, "CCSD(T)": 3.71}, "agreement": "They agree on its sign, and span 0.34 eV (9% of ωB97M-V's).", "of_which_eV": {"zero-point": -0.11, "spin–orbit": 0.05}}, {"dissociative ionisation": "e⁻ + Hf(vinyl)4 → Hf(vinyl)3⁺ + C2H3 + 2 e⁻", "eV": {"ωB97M-V": 9.34, "PBE0-D3(BJ)": 9.23, "r²SCAN-D4": 9.14, "B2GP-PLYP-D3(BJ)": 9.4, "CCSD(T)": 9.4}, "agreement": "They agree on its sign, and span 0.26 eV (3% of ωB97M-V's).", "of_which_eV": {"zero-point": -0.11, "spin–orbit": 0.02}, "dissociation_energy_of_Hf(vinyl)4⁺_into_these_in_ωB97M-V_eV": 3.74}, {"dissociative ionisation": "e⁻ + Hf(vinyl)4 → Hf(vinyl)3 + C2H3⁺ + 2 e⁻", "eV": {"ωB97M-V": 12.19, "PBE0-D3(BJ)": 12.27, "r²SCAN-D4": 12.21, "B2GP-PLYP-D3(BJ)": 12.37, "CCSD(T)": 12.33}, "agreement": "They agree on its sign, and span 0.18 eV (1% of ωB97M-V's).", "of_which_eV": {"zero-point": -0.16, "spin–orbit": 0.05}, "dissociation_energy_of_Hf(vinyl)4⁺_into_these_in_ωB97M-V_eV": 6.59}, {"dissociative attachment": "e⁻ + Hf(vinyl)4 → Hf(vinyl)3⁻ + C2H3", "eV": {"ωB97M-V": 3.48, "PBE0-D3(BJ)": 3.26, "r²SCAN-D4": 3.09, "B2GP-PLYP-D3(BJ)": 3.38, "CCSD(T)": 3.23}, "agreement": "They agree on its sign, and span 0.39 eV (11% of ωB97M-V's).", "of_which_eV": {"zero-point": -0.19, "spin–orbit": 0.03}, "dissociation_energy_of_Hf(vinyl)4⁻_into_these_in_ωB97M-V_eV": 3.75}, {"dissociative attachment": "e⁻ + Hf(vinyl)4 → Hf(vinyl)3 + C2H3⁻", "eV": {"ωB97M-V": 3.04, "PBE0-D3(BJ)": 3.05, "r²SCAN-D4": 3.0, "B2GP-PLYP-D3(BJ)": 3.2, "CCSD(T)": 3.04}, "agreement": "They agree on its sign, and span 0.20 eV (7% of ωB97M-V's).", "of_which_eV": {"zero-point": -0.13, "spin–orbit": 0.05}, "dissociation_energy_of_Hf(vinyl)4⁻_into_these_in_ωB97M-V_eV": 3.31}, {"ion pair": "e⁻ + Hf(vinyl)4 → Hf(vinyl)3⁺ + C2H3⁻ + e⁻", "eV": {"ωB97M-V": 8.64, "PBE0-D3(BJ)": 8.7, "r²SCAN-D4": 8.68, "B2GP-PLYP-D3(BJ)": 8.8, "CCSD(T)": 8.73}, "agreement": "They agree on its sign, and span 0.16 eV (2% of ωB97M-V's).", "of_which_eV": {"zero-point": -0.13, "spin–orbit": 0.02}}]}], "notes": ["In ωB97M-V the lowest dissociative ionisation here is e⁻ + Hf(vinyl)4 → Hf(vinyl)3⁺ + C2H3 + 2 e⁻, at 9.34 eV. It's the lowest in the other methods too.", "In ωB97M-V the lowest dissociative attachment here is e⁻ + Hf(vinyl)4 → Hf(vinyl)3 + C2H3⁻, at 3.04 eV. It's the lowest in the other methods too."]}, "structures": [{"species": "Hf(vinyl)4", "spin": "singlet", "in_ωB97X-D3(BJ)": {"parts": [{"part": "Hf", "count": 1, "Hirshfeld_charge_e": 0.62}, {"part": "vinyl", "count": 4, "distances_Å": {"Hf–C": 2.195}, "Hirshfeld_charge_e": -0.16}], "angles_degrees": {"C–Hf–C": [107, 111]}, "zero_point_energy_eV": 4.464, "atoms_Å": "Hf 0.000 0.000 0.000; C 0.476 2.017 -1.837; C -0.217 2.074 -0.686; H 1.014 1.096 -2.143; H 0.583 2.837 -2.562; H -0.726 3.011 -0.433; C -0.306 -2.565 -0.993; C -0.673 -1.399 -1.552; H 0.130 -2.606 0.026; H -0.396 -3.556 -1.461; H -1.102 -1.419 -2.561; C -2.432 0.046 1.322; C -1.234 -0.355 1.780; H -2.572 0.360 0.267; H -3.358 0.101 1.912; H -1.155 -0.658 2.831; C 2.264 0.507 1.509; C 2.123 -0.318 0.458; H 3.176 0.626 2.113; H 1.432 1.158 1.850; H 2.981 -0.935 0.163"}}, {"species": "Hf(vinyl)4⁺", "spin": "doublet", "⟨S²⟩_in_ωB97M-V": 0.76, "starts_relaxed": {"by the learned potential": 38, "by DFT": 4}, "in_ωB97X-D3(BJ)": {"parts": [{"part": "Hf", "count": 1, "Hirshfeld_charge_e": 0.66, "Hirshfeld_spin": 0.27}, {"part": "vinyl", "count": 1, "distances_Å": {"Hf–C": 2.483}, "Hirshfeld_charge_e": 0.14, "Hirshfeld_spin": 0.32}, {"part": "vinyl", "count": 1, "distances_Å": {"Hf–C": 2.489}, "Hirshfeld_charge_e": 0.14, "Hirshfeld_spin": 0.36}, {"part": "vinyl", "count": 2, "distances_Å": {"Hf–C": 2.14}, "Hirshfeld_charge_e": 0.03, "Hirshfeld_spin": 0.03}], "angles_degrees": {"C–Hf–C": [33, 109, 112, 113, 127, 137]}, "zero_point_energy_eV": 4.608, "atoms_Å": "Hf 0.000 0.000 0.000; C 0.544 1.402 -1.821; C -0.765 1.003 -2.139; H 1.394 0.728 -2.024; H 0.798 2.464 -1.793; H -1.538 1.777 -2.201; C -0.410 -1.467 -1.903; C -1.221 -0.351 -2.141; H 0.674 -1.438 -2.086; H -0.849 -2.467 -1.863; H -2.304 -0.500 -2.196; C -1.950 -0.571 1.408; C -1.324 0.602 1.570; H -1.595 -1.348 0.668; H -2.835 -0.954 1.930; H -1.672 1.329 2.308; C 2.174 0.126 1.129; C 1.717 -1.061 0.702; H 3.133 0.362 1.606; H 1.571 1.079 1.051; H 2.324 -1.964 0.808"}}, {"species": "Hf(vinyl)4⁻", "spin": "doublet", "⟨S²⟩_in_ωB97M-V": 0.76, "starts_relaxed": {"by the learned potential": 38, "by DFT": 3}, "in_ωB97X-D3(BJ)": {"parts": [{"part": "Hf", "count": 1, "Hirshfeld_charge_e": 0.6, "Hirshfeld_spin": 0.49}, {"part": "vinyl", "count": 4, "distances_Å": {"Hf–C": 2.239}, "Hirshfeld_charge_e": -0.4, "Hirshfeld_spin": 0.12}], "angles_degrees": {"C–Hf–C": [108, 110]}, "zero_point_energy_eV": 4.358, "atoms_Å": "Hf 0.000 0.000 0.000; C 0.789 2.751 -1.430; C -0.237 2.033 -0.908; H 1.833 2.412 -1.349; H 0.657 3.708 -1.963; H -1.233 2.489 -1.065; C -1.088 -2.754 -1.298; C -0.471 -1.567 -1.525; H -1.210 -3.536 -2.066; H -1.511 -3.007 -0.314; H -0.091 -1.450 -2.559; C -2.611 -0.856 1.631; C -1.401 -0.251 1.729; H -3.345 -0.895 2.453; H -2.934 -1.354 0.704; H -1.206 0.213 2.716; C 2.976 0.779 0.986; C 2.119 -0.229 0.681; H 3.979 0.619 1.415; H 2.711 1.833 0.817; H 2.515 -1.239 0.906"}}], "run_times": ["ωB97X-D3(BJ) relaxations of a neutral species, with its vibrations, and its single points in four functionals and with spin–orbit coupling, and its ions at that structure, its Hartree–Fock orbitals and its dipole in small fields, in PySCF (21 atoms): 789 s on 16 vCPUs (AMD EPYC).", "CCSD(T) in a quadruple-zeta basis, in PySCF, 4 runs (21 atoms): 1,836 to 20,927 s each on 32 vCPUs (AMD EPYC).", "search over the ions' shapes, conformers and spins, with the learned potential OrbMol-v2, 3 runs (5 to 21 atoms): 47 to 267 s each on 4 vCPUs (AMD EPYC).", "ωB97X-D3(BJ) relaxations of a cation, with its vibrations, and its single points in four functionals and with spin–orbit coupling, in PySCF (21 atoms): 1,150 s on 16 vCPUs (AMD EPYC).", "ωB97X-D3(BJ) relaxations of an anion, with its vibrations, and its single points in four functionals and with spin–orbit coupling, in PySCF (21 atoms): 1,269 s on 16 vCPUs (AMD EPYC).", "CCSD(T) in a quadruple-zeta basis, in PySCF, with no result as it ran out of memory: 4,629 s on 32 vCPUs (Intel Xeon).", "CCSD(T) in a quadruple-zeta basis, in PySCF (21 atoms): 18,877 s on 60 vCPUs (AMD EPYC).", "ωB97X-D3(BJ) relaxations of a neutral species, with its vibrations, and its single points in four functionals and with spin–orbit coupling, and its ions at that structure, its Hartree–Fock orbitals and its dipole in small fields, in PySCF (16 atoms): 770 s on 8 vCPUs (AMD EPYC).", "CCSD(T) in a quadruple-zeta basis, in PySCF, 6 runs (16 atoms): 564 to 6,995 s each on 16 vCPUs (AMD EPYC, Intel Xeon).", "ωB97X-D3(BJ) relaxations of a cation, with its vibrations, and its single points in four functionals and with spin–orbit coupling, in PySCF (16 atoms): 762 s on 8 vCPUs (AMD EPYC).", "ωB97X-D3(BJ) relaxations of an anion, with its vibrations, and its single points in four functionals and with spin–orbit coupling, in PySCF, 2 runs (16 atoms): 637 to 1,548 s each on 8 vCPUs (AMD EPYC, Intel Xeon).", "ωB97X-D3(BJ) relaxations of a neutral species, with its vibrations, and its single points in four functionals and with spin–orbit coupling, and its ions at that structure, its Hartree–Fock orbitals and its dipole in small fields, in PySCF (5 atoms): 86 s on 4 vCPUs (AMD EPYC).", "CCSD(T) in a quadruple-zeta basis, in PySCF, 3 runs (5 atoms): 15 to 20 s each on 4 vCPUs (AMD EPYC).", "ωB97X-D3(BJ) relaxations of a cation, with its vibrations, and its single points in four functionals and with spin–orbit coupling, in PySCF (5 atoms): 48 s on 4 vCPUs (AMD EPYC).", "ωB97X-D3(BJ) relaxations of an anion, with its vibrations, and its single points in four functionals and with spin–orbit coupling, in PySCF (5 atoms): 56 s on 4 vCPUs (AMD EPYC)."]}